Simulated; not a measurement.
{"formula": "BaLaAgTe3", "space_group": "P2_1/m", "property": "spin–orbit splittings at the band edges", "method": {"name": "r²SCAN with spin–orbit coupling", "program": "dft", "known_error": "In our tests on 11 semiconductors with no atom heavier than tellurium, r²SCAN's split-off energies were typically 5% under the measured ones (in Carrier and Wei, arXiv:cond-mat/0403409), while its gaps are usually too narrow, and its spin splittings have had only one test against measurement (Sakano et al., arXiv:1205.3005)."}, "notes": ["The bands, and so the gap, were made self-consistent with spin–orbit coupling, with no atom moved.", "The crystal has an inversion, which with time reversal keeps every level twofold, so no band's spins are split.", "Coordinates of k are in the reciprocal axes of the conventional cell.", "The remaining notes are on the crystal's structure and ground state.", "r²SCAN+rVV10 puts Cu's and Ag's filled d levels too high, so such a compound's gap is typically 0.6 to 1.1 eV too narrow, and can close.", "With spin–orbit coupling a gap in r²SCAN+rVV10 is usually too narrow, so it needn't be nearer the real one than the gap without."], "caution": "Some of these results are doubtful; see the notes after them.", "structure": {"cell": {"a": 9.492, "b": 4.59, "c": 10.099, "beta": 103.83}, "sites": [["Ag", "2e", 0.0801, 0.25, 0.0812], ["Ba", "2e", 0.1893, 0.25, 0.7418], ["La", "2e", 0.6763, 0.25, 0.6649], ["Te", "2e", 0.0978, 0.25, 0.3683], ["Te", "2e", 0.5616, 0.25, 0.3337], ["Te", "2e", 0.766, 0.25, 0.9876]], "relaxed_in": "r²SCAN+rVV10", "starting_structure": "a calculated one from the Alexandria database"}, "values": {"r²SCAN_gap_without_the_coupling_eV": 1.06, "r²SCAN_gap_with_the_coupling_eV": 0.94, "valence_top_at": "Γ", "conduction_bottom_at": "zone-boundary point k = (0, 0, 0.5)", "valence_spin_splitting_meV": 0, "valence_spin_splitting_coefficient_α_eV_Å": 0, "conduction_spin_splitting_meV": 0, "conduction_spin_splitting_coefficient_α_eV_Å": 0}, "ground_state": {"method": "r²SCAN+rVV10", "program": "dft", "energy_above_hull_meV_per_atom": 24, "magnetic_order": "none"}, "notes_on_the_results": {"notes": ["Without the coupling, the valence edge at Γ has three levels within 412 meV. With it, the second pair of levels there lies 221 meV lower than the first, and the third 597 meV lower. The closest fit to one threefold level has a split-off energy of 388 meV. That doesn't count as a value, since levels so far apart may be unrelated, and fit by chance.", "Without the coupling, the conduction edge isn't a threefold level that lies clear of the other bands, so it gets no split-off energy.", "The remaining notes are on the crystal's structure and ground state.", "The crystal lies 24 meV per atom above another structure of this formula, one built by analogy with a form of BaYAgTe₃, in space group Cmcm."]}, "run_times": {"this_property": ["r²SCAN single point, 2 runs (12 atoms): 16 s (30 k-points) and 43 s (90 k-points) on 4 vCPUs (AMD EPYC).", "r²SCAN single point with band energies (12 atoms, 30 k-points, bands at 78 k-points): 16 s on 16 vCPUs (AMD EPYC).", "r²SCAN single point with band energies (12 atoms, 30 k-points, bands at 12 k-points): 25 s on 4 vCPUs (AMD EPYC).", "r²SCAN+SOC single point with band energies (12 atoms, 30 k-points, with a search for the band edges over many further k-points): 25 s on 16 vCPUs (AMD EPYC).", "Together these used 17 vCPU-minutes."]}}